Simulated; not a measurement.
{"series": "On β-ZrF₄(100), a reagent hands one Cl to one Zr atom that has 1 already, and leaves with one of the surface's halogen atoms", "what_changes": "the reagent", "about": "These values are gathered from the members' own records, and the series may have further members that aren't given here. A pair of members is compared in the methods that have both. The methods disagree on it if two put it in opposite orders, each by more than any stated margin, and it's otherwise too close to tell if one is within that margin. Signs are counted likewise. A percentage is null where the mean size is within the margin. Agreement between methods doesn't show that they're right.", "quantities": [{"quantity": "the barrier from the lowest earlier minimum on the surface to the saddle, in eV", "methods_and_checks": ["A model of a step in thermal atomic layer etching. Materials and reagents are varied systematically, so this pair needn't be a known or workable etch. A star marks what is bound to the surface. Each gas is the one written molecule, though some would condense or form dimers, as those of Al and Ga do strongly. Plane-wave PAW DFT on slabs in the DFT code, with no zero-point terms. A learned potential proposed the structures, r²SCAN+rVV10 converged them, and any other method is a single point on those. This sort missed our check against the temperatures at which chlorosilanes begin to exchange Cl for F on fluoride powders, which tests only an order. Over 14 cases, the path's highest point over the free reagent in r²SCAN+rVV10 put 16 of 22 like pairs (73%) in the measured order, where the mark was 75% and chance gives 50%. No other reagent or sort of surface was tested. Si(CH₃)₄, which doesn't react, lay above SiCl₄ on 5 of the 5 fluorides that have both values, where the mark was 5 of 6. No single step's measured barrier was found. RPBE has no dispersion term, so can put a state that dispersion binds, as it does a large adsorbed molecule, far too high. The methods' agreement is therefore also counted without it. A search with twice the effort and another seed led DFT to a highest saddle or a product over 0.1 eV lower in 8 of 28 repeated cases (by up to 1.19 eV), and to another sort of outcome in 3. On bare oxides alone, it found a lower one in 4 of 7. "], "members": [{"member": "AlCl(CH₃)₂", "note": "F* + AlCl(CH₃)₂ → Cl* + AlF(CH₃)₂. Al goes to a terminal F that isn't bonded to that Zr atom. The Al–F bond is already made at the path's start, and its forming may have a barrier. In r²SCAN+rVV10 this path's own products lie 1.6 eV above the saddle. Its own record lists a doubt.", "r²SCAN+rVV10": 0.61, "HSE06-D3(BJ)": 0.64, "rev-vdW-DF2": 0.62, "RPBE": 0.71, "ωB97M-V": 0.59}, {"member": "BCl₃", "note": "F* + BCl₃ → Cl* + BFCl₂. B goes to a terminal F that isn't bonded to that Zr atom. The path rises with no saddle."}, {"member": "SiCl₄", "note": "F* + SiCl₄ → Cl* + SiFCl₃. Si goes to a terminal F that isn't bonded to that Zr atom.", "r²SCAN+rVV10": 0.86, "HSE06-D3(BJ)": 0.89, "rev-vdW-DF2": 0.89, "RPBE": 1.16, "ωB97M-V": 0.88}, {"member": "TiCl₄", "note": "F* + TiCl₄ → Cl* + TiFCl₃. Ti goes to a terminal F that isn't bonded to that Zr atom. The Ti–F bond is already made at the path's start, and its forming may have a barrier. In r²SCAN+rVV10 this path's own products lie 0.8 eV above the saddle. Its own record lists a doubt. It counts from the gas bound at another site. Its saddle is very loose, or another motion's. ", "r²SCAN+rVV10": 0.41, "HSE06-D3(BJ)": 0.43, "rev-vdW-DF2": 0.37, "RPBE": 0.4, "ωB97M-V": 0.34}], "agreement": {"margin": 0.03, "all methods but RPBE": {"on_each_member's_sign": {"agree": 3, "disagree": 0}, "on_each_pair's_order": {"agree": 3, "disagree": 0}}, "all methods": {"on_each_member's_sign": {"agree": 3, "disagree": 0}, "on_each_pair's_order": {"agree": 3, "disagree": 0}}, "HSE06-D3(BJ) against r²SCAN+rVV10": {"on_each_member's_sign": {"agree": 3, "disagree": 0}, "on_each_pair's_order": {"agree": 3, "disagree": 0}, "mean_difference": 0.0267, "mean_absolute_difference_as_percent_of_the_mean_size": 4.3, "mean_absolute_difference_in_changes_between_members_as_percent_of_their_mean_size": 2.2}, "rev-vdW-DF2 against r²SCAN+rVV10": {"on_each_member's_sign": {"agree": 3, "disagree": 0}, "on_each_pair's_order": {"agree": 3, "disagree": 0}, "mean_difference": 0.0, "mean_absolute_difference_as_percent_of_the_mean_size": 4.3, "mean_absolute_difference_in_changes_between_members_as_percent_of_their_mean_size": 15.6}, "ωB97M-V against r²SCAN+rVV10": {"on_each_member's_sign": {"agree": 3, "disagree": 0}, "on_each_pair's_order": {"agree": 3, "disagree": 0}, "mean_difference": -0.0233, "mean_absolute_difference_as_percent_of_the_mean_size": 5.9, "mean_absolute_difference_in_changes_between_members_as_percent_of_their_mean_size": 20.0}, "RPBE against r²SCAN+rVV10": {"on_each_member's_sign": {"agree": 3, "disagree": 0}, "on_each_pair's_order": {"agree": 3, "disagree": 0}, "mean_difference": 0.13, "mean_absolute_difference_as_percent_of_the_mean_size": 21.8, "mean_absolute_difference_in_changes_between_members_as_percent_of_their_mean_size": 68.9}}}, {"quantity": "the saddle's energy from the gas, in eV", "methods_and_checks": ["A model of a step in thermal atomic layer etching. Materials and reagents are varied systematically, so this pair needn't be a known or workable etch. A star marks what is bound to the surface. Each gas is the one written molecule, though some would condense or form dimers, as those of Al and Ga do strongly. Plane-wave PAW DFT on slabs in the DFT code, with no zero-point terms. A learned potential proposed the structures, r²SCAN+rVV10 converged them, and any other method is a single point on those. This sort missed our check against the temperatures at which chlorosilanes begin to exchange Cl for F on fluoride powders, which tests only an order. Over 14 cases, the path's highest point over the free reagent in r²SCAN+rVV10 put 16 of 22 like pairs (73%) in the measured order, where the mark was 75% and chance gives 50%. No other reagent or sort of surface was tested. Si(CH₃)₄, which doesn't react, lay above SiCl₄ on 5 of the 5 fluorides that have both values, where the mark was 5 of 6. No single step's measured barrier was found. RPBE has no dispersion term, so can put a state that dispersion binds, as it does a large adsorbed molecule, far too high. The methods' agreement is therefore also counted without it. A search with twice the effort and another seed led DFT to a highest saddle or a product over 0.1 eV lower in 8 of 28 repeated cases (by up to 1.19 eV), and to another sort of outcome in 3. On bare oxides alone, it found a lower one in 4 of 7. "], "members": [{"member": "AlCl(CH₃)₂", "note": "F* + AlCl(CH₃)₂ → Cl* + AlF(CH₃)₂. Al goes to a terminal F that isn't bonded to that Zr atom. The Al–F bond is already made at the path's start, and its forming may have a barrier. In r²SCAN+rVV10 this path's own products lie 1.6 eV above the saddle. Its own record lists a doubt.", "r²SCAN+rVV10": -1.16, "HSE06-D3(BJ)": -1.06, "rev-vdW-DF2": -0.82, "RPBE": 0.37, "ωB97M-V": -1.18}, {"member": "BCl₃", "note": "F* + BCl₃ → Cl* + BFCl₂. B goes to a terminal F that isn't bonded to that Zr atom. The path rises with no saddle."}, {"member": "SiCl₄", "note": "F* + SiCl₄ → Cl* + SiFCl₃. Si goes to a terminal F that isn't bonded to that Zr atom.", "r²SCAN+rVV10": 0.31, "HSE06-D3(BJ)": 0.32, "rev-vdW-DF2": 0.54, "RPBE": 1.82, "ωB97M-V": 0.3}, {"member": "TiCl₄", "note": "F* + TiCl₄ → Cl* + TiFCl₃. Ti goes to a terminal F that isn't bonded to that Zr atom. The Ti–F bond is already made at the path's start, and its forming may have a barrier. In r²SCAN+rVV10 this path's own products lie 0.8 eV above the saddle. Its own record lists a doubt. Its saddle is very loose, or another motion's. ", "r²SCAN+rVV10": -0.56, "HSE06-D3(BJ)": -0.49, "rev-vdW-DF2": -0.17, "RPBE": 1.18, "ωB97M-V": -0.59}], "agreement": {"margin": 0.03, "all methods but RPBE": {"on_each_member's_sign": {"agree": 3, "disagree": 0}, "on_each_pair's_order": {"agree": 3, "disagree": 0}}, "all methods": {"on_each_member's_sign": {"agree": 1, "disagree": 2}, "on_each_pair's_order": {"agree": 3, "disagree": 0}}, "HSE06-D3(BJ) against r²SCAN+rVV10": {"on_each_member's_sign": {"agree": 3, "disagree": 0}, "on_each_pair's_order": {"agree": 3, "disagree": 0}, "mean_difference": 0.06, "mean_absolute_difference_as_percent_of_the_mean_size": 8.9, "mean_absolute_difference_in_changes_between_members_as_percent_of_their_mean_size": 6.1}, "rev-vdW-DF2 against r²SCAN+rVV10": {"on_each_member's_sign": {"agree": 3, "disagree": 0}, "on_each_pair's_order": {"agree": 3, "disagree": 0}, "mean_difference": 0.32, "mean_absolute_difference_as_percent_of_the_mean_size": 47.3, "mean_absolute_difference_in_changes_between_members_as_percent_of_their_mean_size": 10.9}, "ωB97M-V against r²SCAN+rVV10": {"on_each_member's_sign": {"agree": 3, "disagree": 0}, "on_each_pair's_order": {"agree": 3, "disagree": 0}, "mean_difference": -0.02, "mean_absolute_difference_as_percent_of_the_mean_size": 3.0, "mean_absolute_difference_in_changes_between_members_as_percent_of_their_mean_size": 1.4}, "RPBE against r²SCAN+rVV10": {"on_each_member's_sign": {"agree": 1, "disagree": 2}, "on_each_pair's_order": {"agree": 3, "disagree": 0}, "mean_difference": 1.59, "mean_absolute_difference_as_percent_of_the_mean_size": 235.5, "mean_absolute_difference_in_changes_between_members_as_percent_of_their_mean_size": 15.6}}}, {"quantity": "the adsorption energy, in eV", "methods_and_checks": ["A model of a step in thermal atomic layer etching. Materials and reagents are varied systematically, so this pair needn't be a known or workable etch. A star marks what is bound to the surface. Each gas is the one written molecule, though some would condense or form dimers, as those of Al and Ga do strongly. Plane-wave PAW DFT on slabs in the DFT code, with no zero-point terms. A learned potential proposed the structures, r²SCAN+rVV10 converged them, and any other method is a single point on those. This sort missed our check against the temperatures at which chlorosilanes begin to exchange Cl for F on fluoride powders, which tests only an order. Over 14 cases, the path's highest point over the free reagent in r²SCAN+rVV10 put 16 of 22 like pairs (73%) in the measured order, where the mark was 75% and chance gives 50%. No other reagent or sort of surface was tested. Si(CH₃)₄, which doesn't react, lay above SiCl₄ on 5 of the 5 fluorides that have both values, where the mark was 5 of 6. No single step's measured barrier was found. RPBE has no dispersion term, so can put a state that dispersion binds, as it does a large adsorbed molecule, far too high. The methods' agreement is therefore also counted without it. A search with twice the effort and another seed led DFT to a highest saddle or a product over 0.1 eV lower in 8 of 28 repeated cases (by up to 1.19 eV), and to another sort of outcome in 3. On bare oxides alone, it found a lower one in 4 of 7. "], "members": [{"member": "AlCl(CH₃)₂", "note": "F* + AlCl(CH₃)₂ → Cl* + AlF(CH₃)₂. The gas is bound as an adduct, by its Al to the surface's F. Its own record lists a doubt.", "r²SCAN+rVV10": -1.77, "HSE06-D3(BJ)": -1.7, "rev-vdW-DF2": -1.44, "RPBE": -0.34, "ωB97M-V": -1.77}, {"member": "BCl₃", "note": "F* + BCl₃ → Cl* + BFCl₂. The gas is bound as an adduct, by its B to the surface's F. Its own record lists a doubt.", "r²SCAN+rVV10": -0.6, "HSE06-D3(BJ)": -0.54, "rev-vdW-DF2": -0.3, "RPBE": 0.85, "ωB97M-V": -0.61}, {"member": "SiCl₄", "note": "F* + SiCl₄ → Cl* + SiFCl₃.", "r²SCAN+rVV10": -0.55, "HSE06-D3(BJ)": -0.57, "rev-vdW-DF2": -0.35, "RPBE": 0.67, "ωB97M-V": -0.58}, {"member": "TiCl₄", "note": "F* + TiCl₄ → Cl* + TiFCl₃. The gas is bound as an adduct, by its Ti to the surface's F. A ligand has all but passed to the surface. Its own record lists a doubt.", "r²SCAN+rVV10": -0.97, "HSE06-D3(BJ)": -0.92, "rev-vdW-DF2": -0.54, "RPBE": 0.77, "ωB97M-V": -0.94}], "agreement": {"margin": 0.03, "all methods but RPBE": {"on_each_member's_sign": {"agree": 4, "disagree": 0}, "on_each_pair's_order": {"agree": 5, "disagree": 1}}, "all methods": {"on_each_member's_sign": {"agree": 1, "disagree": 3}, "on_each_pair's_order": {"agree": 4, "disagree": 2}}, "HSE06-D3(BJ) against r²SCAN+rVV10": {"on_each_member's_sign": {"agree": 4, "disagree": 0}, "on_each_pair's_order": {"agree": 5, "disagree": 0, "too_close_to_tell": 1}, "mean_difference": 0.04, "mean_absolute_difference_as_percent_of_the_mean_size": 5.1, "mean_absolute_difference_in_changes_between_members_as_percent_of_their_mean_size": 6.9}, "rev-vdW-DF2 against r²SCAN+rVV10": {"on_each_member's_sign": {"agree": 4, "disagree": 0}, "on_each_pair's_order": {"agree": 5, "disagree": 1}, "mean_difference": 0.315, "mean_absolute_difference_as_percent_of_the_mean_size": 32.4, "mean_absolute_difference_in_changes_between_members_as_percent_of_their_mean_size": 17.9}, "ωB97M-V against r²SCAN+rVV10": {"on_each_member's_sign": {"agree": 4, "disagree": 0}, "on_each_pair's_order": {"agree": 5, "disagree": 0, "too_close_to_tell": 1}, "mean_difference": -0.0025, "mean_absolute_difference_as_percent_of_the_mean_size": 1.8, "mean_absolute_difference_in_changes_between_members_as_percent_of_their_mean_size": 4.7}, "RPBE against r²SCAN+rVV10": {"on_each_member's_sign": {"agree": 1, "disagree": 3}, "on_each_pair's_order": {"agree": 4, "disagree": 2}, "mean_difference": 1.46, "mean_absolute_difference_as_percent_of_the_mean_size": 150.1, "mean_absolute_difference_in_changes_between_members_as_percent_of_their_mean_size": 39.2}}}, {"quantity": "the reaction energy, in eV", "methods_and_checks": ["A model of a step in thermal atomic layer etching. Materials and reagents are varied systematically, so this pair needn't be a known or workable etch. A star marks what is bound to the surface. Each gas is the one written molecule, though some would condense or form dimers, as those of Al and Ga do strongly. Plane-wave PAW DFT on slabs in the DFT code, with no zero-point terms. A learned potential proposed the structures, r²SCAN+rVV10 converged them, and any other method is a single point on those. This sort missed our check against the temperatures at which chlorosilanes begin to exchange Cl for F on fluoride powders, which tests only an order. Over 14 cases, the path's highest point over the free reagent in r²SCAN+rVV10 put 16 of 22 like pairs (73%) in the measured order, where the mark was 75% and chance gives 50%. No other reagent or sort of surface was tested. Si(CH₃)₄, which doesn't react, lay above SiCl₄ on 5 of the 5 fluorides that have both values, where the mark was 5 of 6. No single step's measured barrier was found. RPBE has no dispersion term, so can put a state that dispersion binds, as it does a large adsorbed molecule, far too high. The methods' agreement is therefore also counted without it. A search with twice the effort and another seed led DFT to a highest saddle or a product over 0.1 eV lower in 8 of 28 repeated cases (by up to 1.19 eV), and to another sort of outcome in 3. On bare oxides alone, it found a lower one in 4 of 7. "], "members": [{"member": "AlCl(CH₃)₂", "note": "F* + AlCl(CH₃)₂ → Cl* + AlF(CH₃)₂. The surface after is in the lowest form that was found with the ligand on that atom, and not the path's own. Its own record lists a doubt.", "r²SCAN+rVV10": 0.12, "rev-vdW-DF2": 0.14, "RPBE": 0.4, "HSE06-D3(BJ)": 0.11, "ωB97M-V": 0.1}, {"member": "BCl₃", "note": "F* + BCl₃ → Cl* + BFCl₂. The surface after is in the lowest form that was found with the ligand on that atom, and not the path's own. Its own record lists a doubt.", "r²SCAN+rVV10": -0.27, "rev-vdW-DF2": -0.17, "RPBE": 0.07, "HSE06-D3(BJ)": -0.29, "ωB97M-V": -0.3}, {"member": "SiCl₄", "note": "F* + SiCl₄ → Cl* + SiFCl₃. The surface after is in the lowest form that was found with the ligand on that atom, and not the path's own.", "r²SCAN+rVV10": -0.2, "rev-vdW-DF2": -0.1, "RPBE": 0.15, "HSE06-D3(BJ)": -0.18, "ωB97M-V": -0.2}, {"member": "TiCl₄", "note": "F* + TiCl₄ → Cl* + TiFCl₃. The surface after is in the lowest form that was found with the ligand on that atom, and not the path's own. Its own record lists a doubt.", "r²SCAN+rVV10": 0.13, "rev-vdW-DF2": 0.18, "RPBE": 0.36, "HSE06-D3(BJ)": 0.11, "ωB97M-V": 0.08}], "agreement": {"margin": 0.03, "all methods but RPBE": {"on_each_member's_sign": {"agree": 4, "disagree": 0}, "on_each_pair's_order": {"agree": 5, "disagree": 0, "too_close_to_tell": 1}}, "all methods": {"on_each_member's_sign": {"agree": 2, "disagree": 2}, "on_each_pair's_order": {"agree": 5, "disagree": 1}}, "rev-vdW-DF2 against r²SCAN+rVV10": {"on_each_member's_sign": {"agree": 4, "disagree": 0}, "on_each_pair's_order": {"agree": 5, "disagree": 0, "too_close_to_tell": 1}, "mean_difference": 0.0675, "mean_absolute_difference_as_percent_of_the_mean_size": 37.5, "mean_absolute_difference_in_changes_between_members_as_percent_of_their_mean_size": 19.1}, "HSE06-D3(BJ) against r²SCAN+rVV10": {"on_each_member's_sign": {"agree": 4, "disagree": 0}, "on_each_pair's_order": {"agree": 5, "disagree": 0, "too_close_to_tell": 1}, "mean_difference": -0.0075, "mean_absolute_difference_as_percent_of_the_mean_size": 9.7, "mean_absolute_difference_in_changes_between_members_as_percent_of_their_mean_size": 8.6}, "ωB97M-V against r²SCAN+rVV10": {"on_each_member's_sign": {"agree": 4, "disagree": 0}, "on_each_pair's_order": {"agree": 5, "disagree": 0, "too_close_to_tell": 1}, "mean_difference": -0.025, "mean_absolute_difference_as_percent_of_the_mean_size": 13.9, "mean_absolute_difference_in_changes_between_members_as_percent_of_their_mean_size": 10.5}, "RPBE against r²SCAN+rVV10": {"on_each_member's_sign": {"agree": 2, "disagree": 2}, "on_each_pair's_order": {"agree": 5, "disagree": 0, "too_close_to_tell": 1}, "mean_difference": 0.3, "mean_absolute_difference_as_percent_of_the_mean_size": 166.7, "mean_absolute_difference_in_changes_between_members_as_percent_of_their_mean_size": 27.6}}}]}